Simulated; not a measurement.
{"formula": "MgCoIrGa", "space_group": "F-43m", "property": "magnetocrystalline anisotropy and orbital moments", "method": {"name": "r²SCAN with spin–orbit coupling, in the projected form, by second variation, summed by tetrahedra", "program": "dft", "known_error": "On 20 ferromagnetic metals in our tests, given their measured structures and orders, it had the measured easy direction for 16 and the anisotropy constant within a factor of two for 10, but another order can reverse its sign. r²SCAN has no unique form for spins that can tilt. On 60 random magnets with small cells, in the DFT code but with smearing, older PAW data and coarser k-meshes, the spin–orbit part in its multicollinear form, which we trust less, differed from the projected form's by a median of 21%, and had the other sign for 6. In the projected form, second variation came within 10% of self-consistent runs for 56 of the 58 of those that had both."}, "notes": ["In the calculated order, spins are opposed in half of the Co–Co pairs at 4.25 Å and in all at 6.01 Å. The real crystal's pattern can be another.", "With so heavy an element, second variation can be a third off a self-consistent result.", "The anisotropy is for 0 K, and includes the dipolar energy. We haven't tested the orbital moments against measurements.", "The remaining notes are on the crystal's structure and ground state.", "r²SCAN puts the magnetic metals Cr, Fe and Co too low in energy beside many of their compounds, so one that has been made can seem unstable, most of all where that element is among its competing phases.", "r²SCAN can give a metal moments that are too large, or that the real one lacks, and can choose the wrong order."], "structure": {"cell": {"a": 6.014}, "sites": [["Mg", "4a", 0, 0, 0], ["Co", "4c", 0.25, 0.25, 0.25], ["Ir", "4d", 0.75, 0.75, 0.75], ["Ga", "4b", 0.5, 0.5, 0.5]], "relaxed_in": "r²SCAN", "starting_structure": "a calculated one from the Open Quantum Materials Database"}, "values": {"anisotropy_constant_MJ_per_m3": 1.44, "anisotropy_energy_meV_per_magnetic_atom": 0.49, "easy_axis": "[1 −1 1]", "direction_is_clear_of_the_k_point_error": true, "orbital_moments_μB": {"spins along [1 −1 1]": {"Co": 0.027, "Ir": 0.016}, "spins along [110]": {"Co": 0.023, "Ir": -0.002}}}, "ground_state": {"method": "r²SCAN", "program": "dft", "energy_above_hull_meV_per_atom": 86, "magnetic_order": "antiferromagnetic"}, "notes_on_the_results": {"notes": ["Spin–orbit coupling is added to the collinear state by second variation. In r²SCAN the spin moments within atomic spheres are Co ±1.39 μB.", "The easy axis is [1 −1 1]. Spins at right angles to it, along [110], cost 0.49 meV per magnetic atom more, so K = 1.44 MJ/m³, to within about 0.16 from the k-points and how they are summed. The order has less symmetry than the crystal, and this is for the domain whose spins are reversed by the shortest step along [101] and kept by that along [011].", "In meV per magnetic atom, the energy along [110] less that along [1 −1 1] is made of +0.49 from spin–orbit coupling in second variation with smearing, +0.00 from removing the smearing and −0.01 from the dipolar fields between the atoms (without a sample's shape). Half the change in each element's spin–orbit energy is Mg +0.00, Co +0.09, Ir +0.31, Ga +0.01. That splits what two elements cause together equally between them, and would add up to the first part if second order were exact.", "Orbital moments are means over a site's atoms, projected on orthogonalised (Löwdin) atomic orbitals, in second variation, and positive where parallel to the atom's spin.", "The dipolar part is summed over the spin density of the run without spin–orbit coupling. It leaves out each atom's field on itself, taking an atom to be all the points that lie nearest to it.", "In its projected form, r²SCAN sees the spin density only along the direction that is being tested, so a tilt of the spins away from that direction has no exchange field.", "The finest k-mesh has 10,584 points. The directions' energies are summed on it by tetrahedra, which have no smearing but converge more slowly with the k-mesh. The density, the spin and orbital moments and the elements' shares have a Gaussian smearing of 0.1 eV. The PAW data and the cutoff, of 627 eV, are the defaults of the DFT code."]}, "run_times": {"this_property": ["r²SCAN single point (8 atoms, 392 k-points, spin-polarised): 31 s on 4 vCPUs (Intel Xeon).", "NumPy and SciPy, dipolar sum over the spin density: 4 s on 4 vCPUs (Intel Xeon).", "r²SCAN single point with force-theorem magnetic anisotropy, continued from the converged state, 3 runs (8 atoms, 392 k-points, spin-polarised): from 80 s to 14 min (10,584-point k-mesh for the non-self-consistent bands) on 4 vCPUs (Intel Xeon), summing to 20 min.", "Together these used 84 vCPU-minutes."]}}